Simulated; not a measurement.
{"material": "amorphous Fe₅₇Ni₂₇Ta₁₆", "nominal_atomic_percent": {"Fe": 57.0, "Ni": 27.0, "Ta": 16.0}, "how_its_cells_were_made": "The learned potential PET-OMat-S 1.0 cooled 4 melts of about 100 atoms (starting temperature 1700 to 1800 K) at 14 to 120 K/ps, with its pressure corrected to DFT's, to 45% of their starting temperature, and then to 300 K in a few ps. VASP, in r²SCAN at one k-point, with collinear spin from a ferromagnetic start, then relaxed each glass's atoms and volume at 0 K. So fast a quench leaves more disorder than a real glass has, and the composition may really crystallise or unmix.", "cell": "Number 2 of 4. One cell's values scatter about the glass's.", "atoms_in_the_cell": {"Fe": 57, "Ni": 27, "Ta": 16}, "structure": {"method": "A learned potential's quench, relaxed in r²SCAN by VASP.", "cubic_cell_side_angstrom": 10.796, "positions_angstrom": {"Fe": [[8.85, 8.3, 6.5], [2.67, 2.47, 9.24], [10.3, 0.87, 3.4], [1.6, 3.49, 6.68], [3.83, 2.23, 7.1], [1.25, 9.7, 2.48], [10.18, 9.57, 0.94], [0.48, 0.92, 0.75], [3.41, 6.18, 3.6], [10.07, 4.92, 3.33], [4.53, 7.15, 7.79], [2.68, 6.46, 6.3], [0.13, 2.94, 2.11], [3.79, 10.72, 6.3], [5.8, 8.21, 0.74], [1.35, 5.57, 4.57], [6.0, 7.09, 3.2], [7.44, 8.47, 4.47], [2.57, 6.71, 9.07], [8.31, 5.75, 9.75], [0.34, 8.38, 6.27], [0.36, 1.87, 8.93], [2.42, 1.61, 5.18], [7.34, 3.62, 8.86], [3.17, 10.24, 3.98], [3.88, 8.56, 9.94], [5.09, 5.9, 5.6], [6.86, 7.77, 9.08], [8.8, 6.17, 7.47], [1.8, 1.15, 2.9], [6.21, 10.66, 1.26], [6.64, 7.71, 6.64], [0.96, 3.24, 4.28], [5.3, 4.42, 3.69], [4.77, 5.78, 1.66], [8.55, 2.75, 2.22], [2.52, 2.24, 0.84], [8.76, 1.72, 8.13], [5.14, 9.39, 7.71], [1.03, 10.39, 5.24], [5.12, 2.92, 9.32], [10.54, 10.37, 7.61], [3.23, 3.19, 3.07], [1.24, 10.41, 9.6], [9.23, 7.46, 0.57], [6.2, 2.23, 2.15], [5.73, 10.07, 9.84], [3.68, 0.25, 8.89], [5.81, 3.55, 6.31], [4.61, 3.48, 1.0], [8.21, 3.66, 6.57], [9.26, 2.96, 4.39], [10.3, 4.66, 5.85], [6.96, 3.99, 0.42], [1.89, 8.07, 4.43], [5.84, 1.12, 7.7], [1.81, 4.71, 1.85]], "Ni": [[9.13, 10.46, 5.62], [4.18, 0.92, 2.35], [7.96, 9.43, 10.55], [7.12, 1.26, 10.03], [1.83, 0.85, 7.42], [5.57, 9.75, 3.34], [2.84, 10.52, 0.6], [10.04, 6.82, 4.88], [7.77, 9.01, 2.15], [3.12, 4.58, 10.42], [9.58, 0.15, 9.78], [6.37, 10.18, 5.75], [0.7, 3.57, 10.68], [8.68, 6.86, 2.87], [1.58, 4.55, 8.69], [7.02, 2.99, 4.3], [7.22, 6.38, 1.0], [9.51, 4.96, 1.07], [7.57, 1.47, 6.06], [1.35, 8.45, 0.1], [4.7, 1.25, 0.05], [7.39, 4.78, 2.68], [6.49, 5.5, 7.65], [8.59, 0.52, 1.28], [3.44, 4.04, 5.25], [0.48, 6.39, 7.53], [2.79, 6.65, 0.71]], "Ta": [[7.68, 5.64, 5.06], [3.58, 8.51, 2.1], [7.71, 0.48, 3.68], [7.76, 10.12, 8.02], [9.91, 9.07, 3.7], [10.48, 1.8, 6.18], [2.33, 8.96, 7.6], [5.04, 1.47, 4.71], [9.18, 2.61, 10.64], [0.43, 6.04, 10.34], [10.01, 4.09, 8.32], [3.91, 4.67, 7.77], [5.37, 5.8, 9.97], [0.67, 7.06, 2.31], [4.4, 8.38, 5.21], [10.01, 8.3, 9.0]]}}, "density": {"method": "The volume that VASP's r²SCAN gave after the learned potential's quench.", "known_error": "Against 31 measured amorphous metals it was 3% high on average, and its root-mean-square error in a change was 9%.", "g_per_cm3": 10.1}}